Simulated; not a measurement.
{"formula": "CsCaBr3", "space_group": "I4/mcm", "property": "spin–orbit splittings at the band edges", "method": {"name": "r²SCAN with spin–orbit coupling", "program": "dft", "known_error": "In our tests on 11 semiconductors with no atom heavier than tellurium, r²SCAN's split-off energies were typically 5% under the measured ones (in Carrier and Wei, arXiv:cond-mat/0403409), while its gaps are usually too narrow, and its spin splittings have had only one test against measurement (Sakano et al., arXiv:1205.3005)."}, "notes": ["The bands, and so the gap, were made self-consistent with spin–orbit coupling, with no atom moved.", "The crystal has an inversion, which with time reversal keeps every level twofold, so no band's spins are split.", "The remaining notes are on the crystal's structure and ground state.", "The gap of a halide in r²SCAN+rVV10 is typically 25 to 35% too narrow, by our tests."], "structure": {"cell": {"a": 7.928, "c": 11.439}, "sites": [["Cs", "4b", 0, 0.5, 0.25], ["Ca", "4c", 0, 0, 0], ["Br", "4a", 0, 0, 0.25], ["Br", "8h", 0.2099, 0.7099, 0]], "relaxed_in": "r²SCAN+rVV10", "starting_structure": "a guess, made by putting other elements into another crystal's structure, and relaxing or resizing it with learned potentials"}, "values": {"r²SCAN_gap_without_the_coupling_eV": 5.39, "r²SCAN_gap_with_the_coupling_eV": 5.3, "valence_top_at": "Γ", "conduction_bottom_at": "Γ", "valence_spin_splitting_meV": 0, "valence_spin_splitting_coefficient_α_eV_Å": 0, "conduction_spin_splitting_meV": 0, "conduction_spin_splitting_coefficient_α_eV_Å": 0}, "ground_state": {"method": "r²SCAN+rVV10", "program": "dft", "energy_above_hull_meV_per_atom": 0, "magnetic_order": "none"}, "notes_on_the_results": {"notes": ["Without the coupling, neither edge is a threefold level that lies clear of the other bands, so no split-off energy is given."]}, "run_times": {"this_property": ["r²SCAN single point, 2 runs (10 atoms): 6 s (3×3×3 k-mesh) and 13 s (5×5×5 k-mesh) on 4 vCPUs (Intel Xeon).", "r²SCAN single point with band energies, 2 runs (10 atoms, 3×3×3 k-mesh): 12 s (bands at 30 k-points) and 12 s (bands at 7 k-points) on 4 vCPUs (Intel Xeon).", "r²SCAN+SOC single point with band energies (10 atoms, 3×3×3 k-mesh, with a search for the band edges over many further k-points): 13 s on 16 vCPUs (Intel Xeon).", "Together these used 6.3 vCPU-minutes."]}}